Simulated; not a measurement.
{"formula": "ZnAlAsSe", "space_group": "R3m", "property": "electric field gradients and quadrupole couplings", "method": {"name": "r²SCAN", "program": "dft", "known_error": "In our tests on 74 crystals, 83 quadrupole couplings of various elements lay typically 10% from the measured ones, and within 25% four times in five, though small ones can be far off."}, "notes": ["The gradients are for atoms at rest. Vzz is the tensor's principal value of largest size. A coupling is the size of eQVzz/h, for the isotope's tabulated quadrupole moment Q (Stone, IAEA, INDC(NDS)-0833, 2021).", "The remaining notes are on the crystal's structure and ground state.", "The gap in r²SCAN is typically 20 to 30% too narrow, by our tests."], "values": {"sites": {"Zn": {"Vzz_1e21_V_per_m2": -3.54, "asymmetry": 0.0, "isotope": "67Zn", "quadrupole_coupling_size_MHz": 10.5, "highest_NQR_line_MHz": 3.14}, "Al": {"Vzz_1e21_V_per_m2": 1.61, "asymmetry": 0.0, "isotope": "27Al", "quadrupole_coupling_size_MHz": 5.71, "highest_NQR_line_MHz": 1.71}, "As": {"Vzz_1e21_V_per_m2": 0.125, "asymmetry": 0.0, "Vzz_axis": "along c (towards a neighbouring Zn)", "isotope": "75As", "quadrupole_coupling_size_MHz": 0.939, "highest_NQR_line_MHz": 0.47}, "Se": {"Vzz_1e21_V_per_m2": 2.62, "asymmetry": 0.0}}}, "structure": {"cell": {"a": 4.011, "c": 19.63}, "sites": [["Zn", "3a", 0, 0, 0], ["Al", "3a", 0, 0, 0.496], ["As", "3a", 0, 0, 0.1234], ["Se", "3a", 0, 0, 0.6205]], "relaxed_in": "r²SCAN", "starting_structure": "a calculated one, made by putting other elements into a structure from the Materials Project or the Crystallography Open Database and relaxing it with the learned potential PET-OMat"}, "ground_state": {"method": "r²SCAN", "program": "dft", "energy_above_hull_meV_per_atom": 1, "magnetic_order": "none"}, "notes_on_the_results": {"notes": ["By Löwdin's projections, As's p orbital along the axis of Vzz holds 1.48 electrons, and the two across it 1.31 each on average. These counts move charge from anions to cations, so they compare only between sites with like neighbours, and to about 0.03 electron. So small an imbalance says little about the gradient."]}, "run_times": {"this_property": ["r²SCAN single point with electric field gradients (4 atoms, 500 k-points): 11 s on 4 vCPUs (Intel Xeon).", "r²SCAN single point (4 atoms, 500 k-points): 5 s on 4 vCPUs (AMD EPYC).", "Together these used 64 vCPU-seconds."]}}